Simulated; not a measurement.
{"formula": "Tl5AtCl4", "space_group": "C2/m", "property": "electric field gradients and quadrupole couplings", "method": {"name": "r²SCAN+rVV10", "program": "dft", "known_error": "In our tests on 74 crystals, 83 quadrupole couplings of various elements lay typically 10% from the measured ones, and within 25% four times in five, though small ones can be far off."}, "notes": ["The gradients are for atoms at rest. Vzz is the tensor's principal value of largest size. A coupling is the size of eQVzz/h, for the isotope's tabulated quadrupole moment Q (Stone, IAEA, INDC(NDS)-0833, 2021). A site's number counts its element's sites in the structure's order.", "Spin–orbit coupling is left out, which can move the gradients at and beside Tl and At. In our tests it moved some heavy elements' by next to nothing, and Bi's in Bi₂Se₃ by over half.", "The remaining notes are on the crystal's structure and ground state.", "Nearly all the compounds of At from which the hull is built are copies of like elements' compounds, so a missing competing phase is likelier than usual.", "Spin–orbit coupling, left out unless a result names it, is strong in At. In our r²SCAN tests it raised four astatides' formation energies by 0.2 eV per At atom, lowered KAtF₄'s by as much, and narrowed the astatides' gaps by up to 0.9 eV.", "Without spin–orbit coupling, the gap in r²SCAN+rVV10 of a halide of Tl or Pb is typically about 10% too narrow.", "With spin–orbit coupling a gap in r²SCAN+rVV10 is usually too narrow, so it needn't be nearer the real one than the gap without."], "values": {"sites": {"Tl1": {"Vzz_1e21_V_per_m2": 3.19, "asymmetry": 0.29}, "Tl2": {"Vzz_1e21_V_per_m2": 3.03, "asymmetry": 0.04}, "Tl3": {"Vzz_1e21_V_per_m2": -1.52, "asymmetry": 0.12}, "At": {"Vzz_1e21_V_per_m2": -13.9, "asymmetry": 0.47}, "Cl1": {"Vzz_1e21_V_per_m2": -1.44, "asymmetry": 0.57, "Vzz_axis": "at 74° to its shortest bond (to Tl)", "isotope": "35Cl", "quadrupole_coupling_size_MHz": 2.85, "highest_NQR_line_MHz": 1.5}, "Cl2": {"Vzz_1e21_V_per_m2": -1.27, "asymmetry": 0.48, "Vzz_axis": "at 77° to its shortest bond (to Tl)", "isotope": "35Cl", "quadrupole_coupling_size_MHz": 2.51, "highest_NQR_line_MHz": 1.3}}}, "structure": {"cell": {"a": 14.689, "b": 4.671, "c": 11.112, "beta": 118.43}, "sites": [["Tl", "2a", 0, 0, 0], ["Tl", "4i", 0.2047, 0, 0.8319], ["Tl", "4i", 0.3726, 0, 0.6044], ["At", "2c", 0, 0, 0.5], ["Cl", "4i", 0.2102, 0, 0.275], ["Cl", "4i", 0.4255, 0, 0.1262]], "relaxed_in": "r²SCAN+rVV10", "starting_structure": "a guess, made by putting other elements into another crystal's structure, with its cell estimated from like compounds, by learned potentials and a fit to DFT's volumes"}, "ground_state": {"method": "r²SCAN+rVV10", "program": "dft", "energy_above_hull_meV_per_atom": 38, "magnetic_order": "none"}, "notes_on_the_results": {"notes": ["By Löwdin's projections, Cl1's p orbital along the axis of Vzz holds 1.83 electrons, and the two across it 1.80 each on average; Cl2's p orbital along the axis of Vzz holds 1.83 electrons, and the two across it 1.80 each on average. These counts move charge from anions to cations, so they compare only between sites with like neighbours, and to about 0.03 electron. In our tests an imbalance of under 0.2 electron followed the gradient poorly.", "We haven't compared a gradient at Tl1, Tl2, Tl3 and At with measurement, so the known error doesn't cover it."]}, "run_times": {"this_property": ["r²SCAN+rVV10 single point with electric field gradients (10 atoms, 120 k-points): 8 s on 16 vCPUs (AMD EPYC).", "r²SCAN+rVV10 single point (10 atoms, 120 k-points): 16 s on 16 vCPUs (Intel Xeon).", "Together these used 6.4 vCPU-minutes."]}}